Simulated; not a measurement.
{"material": "HfO2 with N on 1.56% of the anion sites and F on 1.56% of the anion sites, stress-free", "series": ["Fluorite oxides with 1 N on anion sites and 1 F on anion sites, in a cell of 32 formula units, stress-free: the host changes", "HfO2 with 1 N on anion sites and 1 X on anion sites, in a cell of 32 formula units, stress-free: the element X changes", "HfO2 with n N on anion sites and n F on anion sites, in a cell of 32 formula units, stress-free: the number n changes"], "method": "Plane-wave PAW DFT in our DFT code, with static nuclei, in a neutral periodic cell of 32 formula units, Hf32O62NF. Structures were searched with the learned potential PET-MAD, which also proposed the steps, and relaxed on r²SCAN+rVV10's forces at the k-point (¼, ¼, ¼). Values in r²SCAN, PBEsol and LDA are each relaxed again in that functional, on its own lattice, and HSE06's are single points on the r²SCAN+rVV10 structures. Energies, gaps and charges are taken on four k-points that include Γ, after a search for lower electronic states, which also tries spin in the main method, and in the others if the gap is narrow. A gap is between the last filled and the first empty level there, a defect's included. The smooth cutoff is centred at 570 eV, or 510 eV in HSE06. The cell's edges are free and its angles held, but for the monoclinic phase's own. The polar phase's long axis is a, its polar and spacer layers alternate along b, and its polar axis is c. Space groups are those of the pure oxides. Each phase was tested for a plateau by relaxing its atoms further, towards 0.001 eV/Å, and then its cell if they moved, and any fall of over 0.5 meV per formula unit was kept. Coordinations are Hoppe's effective ones, with their weighted bond lengths. PET-MAD tried each compensating vacancy or guest anion on each site in turn, separately in each stress-free phase. The search for the tetragonal phase leans against forms in which Hf and Zr lose their eighth bond, and of two searches for a sevenfold phase, one that keeps it whole is preferred to one that half collapses. Two cells' levels are lined up by the mean electrostatic potential at their O atoms. There is no vibrational, surface or interface energy.", "known_errors": ["The checks against measurements give mean differences, for r²SCAN+rVV10 unless another method is named. Our marks were set beforehand. A value's is in brackets, and changes between compositions or stresses have to be within 50% of their size, with 80% going the right way.", "The polar phase's lattice constants, against measured ones of HfO2 with Ce, Y or Zr and of ZrO2: 0.6% off on 16 values (mark 1%). This met our marks.", "The HSE06 gap, against a film of Hf0.5Zr0.5O2: 6% too high on 1 value (mark 10%). This met our marks.", "The tetragonal phase's energy over the monoclinic's at 0 K, against the heats of that change in hot HfO2 and ZrO2: 28% too high on 2 values (mark 30%); the change is 98% off. This missed our marks.", "Whether the dopants with which one lab found a high remanent polarisation (Y, La, Sr, Ba, Nd, Sm and Er) favour polar over monoclinic HfO2, at 6.25%, more than those with a low one (Al, Ga, In, Mg, Co and Ni): 42 of 42 pairs go the right way. This met our marks. The order within either group wasn't tested.", "Which way HfO2's phases move with more Y, Sr, Ba, Mg or Ce, against experiment: 5 of 6 go the right way. This met our marks. The wrong one is Mg's.", "Other dopants weren't checked, nor the effects of vacancies or strain.", "VASP's r²SCAN+rVV10 differs by 6% on 23 energies (of 36 meV per formula unit on average).", "In undoped crystals, on 33 energies (of 47 meV per formula unit on average), the differences from the RPA are 6% for r²SCAN+rVV10, 33% for r²SCAN, 13% for PBEsol, 35% for LDA and 50% for HSE06.", "A doped cell's stress-free phases are searched twice, the second time harder. So a lower form may remain.", "Another quasi-random arrangement of the dopants changed 84 energies between phases by 24% on average, and 28 meV per formula unit at most."], "doubts": ["Some of these results are doubtful; see the notes after them."], "energy_over_the_polar_phase_meV_per_formula_unit": {"monoclinic (P2₁/c)": {"r²SCAN+rVV10": -47.4, "r²SCAN": -65.0, "PBEsol": -63.8, "LDA": -52.8, "HSE06": -73.0, "methods_agree_on_the_sign": "yes"}, "antipolar orthorhombic (Pbca)": {"r²SCAN+rVV10": -17.9, "r²SCAN": -14.3, "PBEsol": -15.1, "LDA": -16.8, "HSE06": -11.8, "methods_agree_on_the_sign": "yes"}, "tetragonal (P4₂/nmc)": {"r²SCAN+rVV10": 85.0, "PBEsol": 69.8, "LDA": 72.6, "HSE06": 81.5, "methods_agree_on_the_sign": "yes among these, but there is no value in r²SCAN"}, "non-polar orthorhombic (Pbcn)": {"r²SCAN+rVV10": 75.2, "r²SCAN": 30.2, "PBEsol": 71.9, "LDA": 131.6, "HSE06": 6.8, "methods_agree_on_the_sign": "yes"}}, "lowest_of_these": {"r²SCAN+rVV10": "monoclinic", "r²SCAN": "monoclinic", "PBEsol": "monoclinic", "LDA": "monoclinic", "HSE06": "monoclinic"}, "changes": {"from": "HfO2, stress-free", "the monoclinic (P2₁/c) phase's energy over the polar phase's, in meV per formula unit": {"r²SCAN+rVV10": -3.2, "r²SCAN": -3.3, "PBEsol": -3.0, "LDA": -3.2, "HSE06": -3.7, "methods_agree_on_the_sign": "yes"}, "the antipolar orthorhombic (Pbca) phase's energy over the polar phase's, in meV per formula unit": {"r²SCAN+rVV10": 1.9, "r²SCAN": 1.7, "PBEsol": 1.6, "LDA": 1.8, "HSE06": 1.6, "methods_agree_on_the_sign": "too close to tell"}, "the tetragonal (P4₂/nmc) phase's energy over the polar phase's, in meV per formula unit": {"r²SCAN+rVV10": 3.7, "PBEsol": -5.5, "LDA": 4.3, "HSE06": 4.3, "methods_agree_on_the_sign": "no among these, but there is no value in r²SCAN"}, "the non-polar orthorhombic (Pbcn) phase's energy over the polar phase's, in meV per formula unit": {"r²SCAN+rVV10": 9.3, "r²SCAN": 9.8, "PBEsol": 9.3, "LDA": 8.6, "HSE06": 10.9, "methods_agree_on_the_sign": "yes"}, "the polar phase's gap, in eV": {"r²SCAN+rVV10": -0.37, "r²SCAN": -0.33, "PBEsol": -0.29, "LDA": -0.33, "HSE06": -0.47, "methods_agree_on_the_sign": "yes"}, "the polar phase's last filled and first empty levels, in eV": {"HSE06": [0.44, -0.03]}}, "phases": {"polar orthorhombic (Pca2₁)": {"search": "PET-MAD relaxed 171 starts, of which 171 kept this phase, and r²SCAN+rVV10 refined 8.", "r²SCAN+rVV10": {"a_b_c_A": [5.232, 5.023, 5.052], "volume_per_cation_site_A3": 33.19, "by_element": {"Hf": {"coordination": 6.8, "bond_A": 2.133, "bader_charge_e": 2.73}, "O": {"coordination": 3.4, "bond_A": 2.131, "bader_charge_e": -1.37}, "N": {"coordination": 4.0, "bond_A": 2.103, "bader_charge_e": -1.72}, "F": {"coordination": 3.0, "bond_A": 2.24, "bader_charge_e": -0.82}}, "mean_anion_shifts_from_fluorite_A": {"tetragonal_along_a": 0.349, "polar_along_c": 0.283, "antipolar_along_c": 0.283}, "rms_shift_from_the_pure_phase_A": 0.04}, "r²SCAN": {"a_b_c_A": [5.248, 5.034, 5.067]}, "PBEsol": {"a_b_c_A": [5.229, 5.022, 5.05]}, "LDA": {"a_b_c_A": [5.183, 4.981, 5.006]}, "gap_eV": {"r²SCAN+rVV10": 4.61, "r²SCAN": 4.65, "PBEsol": 4.09, "LDA": 4.04, "HSE06": 5.67}, "lowest_sites_found": [{"what": "N", "bonded_sites": ["Hf", "Hf", "Hf", "Hf"]}, {"what": "F", "bonded_sites": ["Hf", "Hf", "Hf"]}]}, "monoclinic (P2₁/c)": {"search": "PET-MAD relaxed 171 starts, of which 171 kept this phase, and r²SCAN+rVV10 refined 7.", "r²SCAN+rVV10": {"a_b_c_A": [5.271, 5.1, 5.181], "angles_deg": [90.0, 90.0, 99.4], "volume_per_cation_site_A3": 34.35, "by_element": {"Hf": {"coordination": 6.7, "bond_A": 2.127, "bader_charge_e": 2.72}, "O": {"coordination": 3.4, "bond_A": 2.127, "bader_charge_e": -1.36}, "N": {"coordination": 3.9, "bond_A": 2.109, "bader_charge_e": -1.74}, "F": {"coordination": 2.9, "bond_A": 2.205, "bader_charge_e": -0.81}}}, "r²SCAN": {"a_b_c_A": [5.301, 5.122, 5.18], "angles_deg": [90.0, 90.0, 99.5]}, "PBEsol": {"a_b_c_A": [5.278, 5.106, 5.174], "angles_deg": [90.0, 90.0, 99.7]}, "LDA": {"a_b_c_A": [5.224, 5.058, 5.139], "angles_deg": [90.0, 90.0, 99.6]}, "gap_eV": {"r²SCAN+rVV10": 4.32, "r²SCAN": 4.37, "PBEsol": 3.8, "LDA": 3.72, "HSE06": 5.35}, "last_filled_and_first_empty_levels'_shifts_from_the_polar_phase_eV": {"HSE06": [-0.03, -0.35]}, "lowest_sites_found": [{"what": "N", "bonded_sites": ["Hf", "Hf", "Hf", "Hf"]}, {"what": "F", "bonded_sites": ["Hf", "Hf", "Hf"]}]}, "antipolar orthorhombic (Pbca)": {"search": "PET-MAD relaxed 171 starts, of which 171 kept this phase, and r²SCAN+rVV10 refined 9.", "r²SCAN+rVV10": {"a_b_c_A": [5.219, 4.997, 5.056], "volume_per_cation_site_A3": 32.97, "by_element": {"Hf": {"coordination": 6.8, "bond_A": 2.135, "bader_charge_e": 2.73}, "O": {"coordination": 3.5, "bond_A": 2.132, "bader_charge_e": -1.37}, "N": {"coordination": 4.0, "bond_A": 2.101, "bader_charge_e": -1.72}, "F": {"coordination": 3.0, "bond_A": 2.243, "bader_charge_e": -0.82}}}, "r²SCAN": {"a_b_c_A": [5.229, 5.011, 5.071]}, "PBEsol": {"a_b_c_A": [5.218, 4.996, 5.054]}, "LDA": {"a_b_c_A": [5.176, 4.954, 5.01]}, "gap_eV": {"r²SCAN+rVV10": 4.34, "r²SCAN": 4.36, "PBEsol": 3.81, "LDA": 3.76, "HSE06": 5.39}, "last_filled_and_first_empty_levels'_shifts_from_the_polar_phase_eV": {"HSE06": [0.09, -0.19]}, "lowest_sites_found": [{"what": "N", "bonded_sites": ["Hf", "Hf", "Hf", "Hf"]}, {"what": "F", "bonded_sites": ["Hf", "Hf", "Hf"]}]}, "tetragonal (P4₂/nmc)": {"search": "PET-MAD relaxed 267 starts, of which 206 kept this phase, and r²SCAN+rVV10 refined 18.", "r²SCAN+rVV10": {"a_b_c_A": [5.178, 5.053, 5.053], "volume_per_cation_site_A3": 33.05, "by_element": {"Hf": {"coordination": 6.6, "bond_A": 2.137, "bader_charge_e": 2.73}, "O": {"coordination": 3.3, "bond_A": 2.137, "bader_charge_e": -1.37}, "F": {"coordination": 2.8, "bond_A": 2.194, "bader_charge_e": -0.81}, "N": {"coordination": 3.8, "bond_A": 2.111, "bader_charge_e": -1.75}}, "rms_shift_from_the_pure_phase_A": 0.09, "share_of_Hf_and_Zr_with_eight_bonds_of_those_that_vacancies_allow": 0.97}, "PBEsol": {"a_b_c_A": [5.185, 5.058, 5.081]}, "LDA": {"a_b_c_A": [5.105, 5.009, 5.009]}, "gap_eV": {"r²SCAN+rVV10": 4.57, "PBEsol": 4.11, "LDA": 3.95, "HSE06": 5.6}, "last_filled_and_first_empty_levels'_shifts_from_the_polar_phase_eV": {"HSE06": [0.12, 0.05]}, "lowest_sites_found": [{"what": "F", "bonded_sites": ["Hf", "Hf", "Hf", "Hf"]}, {"what": "N", "bonded_sites": ["Hf", "Hf", "Hf", "Hf"]}]}, "non-polar orthorhombic (Pbcn)": {"search": "PET-MAD relaxed 171 starts, of which 171 kept this phase, and r²SCAN+rVV10 refined 15.", "r²SCAN+rVV10": {"a_b_c_A": [5.713, 4.906, 5.208], "volume_per_cation_site_A3": 36.5, "by_element": {"Hf": {"coordination": 5.8, "bond_A": 2.081, "bader_charge_e": 2.73}, "O": {"coordination": 2.9, "bond_A": 2.081, "bader_charge_e": -1.37}, "N": {"coordination": 3.0, "bond_A": 2.02, "bader_charge_e": -1.71}, "F": {"coordination": 3.0, "bond_A": 2.248, "bader_charge_e": -0.83}}}, "r²SCAN": {"a_b_c_A": [5.74, 4.91, 5.226]}, "PBEsol": {"a_b_c_A": [5.714, 4.911, 5.204]}, "LDA": {"a_b_c_A": [5.636, 4.891, 5.148]}, "gap_eV": {"r²SCAN+rVV10": 4.53, "r²SCAN": 4.47, "PBEsol": 4.02, "LDA": 4.14, "HSE06": 5.49}, "last_filled_and_first_empty_levels'_shifts_from_the_polar_phase_eV": {"HSE06": [0.21, 0.03]}, "lowest_sites_found": [{"what": "N", "bonded_sites": ["Hf", "Hf", "Hf"]}, {"what": "F", "bonded_sites": ["Hf", "Hf", "Hf"]}]}}, "r²SCAN+rVV10_structure_of_the_polar_phase": {"cell_A": [[10.464, 0.0, 0.0], [0.0, 10.045, 0.0], [0.0, 0.0, 10.103]], "fractional_positions": {"Hf": "0.0161 0.0075 0.0012; 0.0161 0.0093 0.4993; 0.9844 0.2439 0.2506; 0.9837 0.2420 0.7492; 0.0166 0.5087 0.9995; 0.0179 0.5125 0.4989; 0.9848 0.7401 0.2515; 0.9838 0.7406 0.7502; 0.2336 0.0084 0.2512; 0.2330 0.0063 0.7473; 0.2637 0.2352 0.9916; 0.2662 0.2408 0.5003; 0.2245 0.5247 0.2571; 0.2338 0.5079 0.7500; 0.2666 0.7414 0.9981; 0.2633 0.7394 0.4983; 0.5168 0.0080 0.0014; 0.5157 0.0063 0.5009; 0.4923 0.2369 0.2542; 0.4847 0.2406 0.7497; 0.5153 0.5087 0.9994; 0.5158 0.5088 0.4992; 0.4833 0.7410 0.2496; 0.4833 0.7404 0.7492; 0.7365 0.0068 0.2509; 0.7338 0.0086 0.7505; 0.7674 0.2414 0.0000; 0.7678 0.2425 0.5007; 0.7331 0.5096 0.2498; 0.7335 0.5093 0.7499; 0.7664 0.7407 0.0000; 0.7660 0.7417 0.5003", "O": "0.1367 0.1464 0.1246; 0.1168 0.1458 0.3741; 0.1327 0.1452 0.6249; 0.1174 0.1445 0.8742; 0.0706 0.4100 0.1783; 0.1834 0.4067 0.4287; 0.0674 0.4101 0.6815; 0.1850 0.4091 0.9317; 0.1293 0.6492 0.1204; 0.1332 0.6450 0.6290; 0.1175 0.6437 0.8748; 0.0654 0.9130 0.1830; 0.1860 0.9156 0.4346; 0.0650 0.9105 0.6808; 0.1838 0.9111 0.9308; 0.3847 0.1136 0.1245; 0.3681 0.1061 0.3736; 0.3833 0.1040 0.6247; 0.3668 0.1024 0.8733; 0.4336 0.3389 0.4288; 0.3168 0.3378 0.6817; 0.4320 0.3380 0.9335; 0.3796 0.6039 0.1252; 0.3708 0.6040 0.3753; 0.3821 0.6038 0.6246; 0.3678 0.6044 0.8748; 0.3163 0.8408 0.1792; 0.4328 0.8394 0.4296; 0.3160 0.8380 0.6834; 0.4350 0.8389 0.9316; 0.6364 0.1438 0.1267; 0.6183 0.1438 0.3766; 0.6332 0.1451 0.6257; 0.6165 0.1448 0.8766; 0.5616 0.4095 0.1810; 0.6822 0.4093 0.4294; 0.5660 0.4102 0.6811; 0.6830 0.4103 0.9312; 0.6312 0.6444 0.1246; 0.6167 0.6455 0.3748; 0.6323 0.6444 0.6247; 0.6172 0.6448 0.8747; 0.5648 0.9124 0.1825; 0.6832 0.9107 0.4313; 0.5660 0.9101 0.6809; 0.6838 0.9108 0.9318; 0.8854 0.1065 0.1256; 0.8669 0.1067 0.3752; 0.8830 0.1054 0.6253; 0.8673 0.1044 0.8754; 0.8158 0.3404 0.1805; 0.9331 0.3415 0.4293; 0.8164 0.3399 0.6811; 0.9342 0.3389 0.9305; 0.8820 0.6032 0.1251; 0.8635 0.6063 0.3751; 0.8827 0.6059 0.6249; 0.8672 0.6046 0.8749; 0.8139 0.8392 0.1792; 0.9308 0.8429 0.4307; 0.8155 0.8392 0.6825; 0.9344 0.8387 0.9319", "N": "0.1178 0.6482 0.3758", "F": "0.3143 0.3405 0.1837"}}, "notes_on_the_results": {"doubts": ["Of the Hf and Zr that could have eight bonds in the tetragonal cell, fewer keep them in PBEsol (41%) than in r²SCAN+rVV10 (97%). So that cell has distorted there, and part of the difference between the functionals is one of structure.", "In r²SCAN, the tetragonal phase distorted past our own limits for counting it as that phase. It ended 0.32 Å rms from the pure tetragonal phase, with 0 atoms over 0.7 Å from its sites, and 34% of the way to the antipolar phase."]}, "run_times": ["one phase's search with PET-MAD, and its r²SCAN+rVV10 relaxations in our DFT code, 10 runs (96 atoms): 609 to 4,057 s each on 8 vCPUs (AMD EPYC, AMD EPYC 9755, Intel Xeon).", "tighter r²SCAN+rVV10 relaxations of the phases in our DFT code, 5 runs (96 atoms): 76 to 115 s each on 8 vCPUs (AMD EPYC 9755).", "r²SCAN+rVV10 single points in our DFT code, with a search for lower electronic states and Bader charges (96 atoms): 2,032 s on 8 vCPUs (AMD EPYC 9755).", "the phases, bands and saddle relaxed again in r²SCAN, in our DFT code, with steps from PET-MAD (96 atoms): 2,401 s on 8 vCPUs (AMD EPYC 9755).", "tighter r²SCAN relaxations of the phases in our DFT code (96 atoms): 247 s on 8 vCPUs (AMD EPYC 9755).", "r²SCAN single points in our DFT code, with a search for lower electronic states (96 atoms): 1,095 s on 8 vCPUs (AMD EPYC 9755).", "the phases, bands and saddle relaxed again in PBEsol, in our DFT code, with steps from PET-MAD (96 atoms): 2,472 s on 8 vCPUs (AMD EPYC 9755).", "tighter PBEsol relaxations of the phases in our DFT code (96 atoms): 430 s on 8 vCPUs (AMD EPYC 9755).", "PBEsol single points in our DFT code, with a search for lower electronic states (96 atoms): 343 s on 8 vCPUs (AMD EPYC 9755).", "the phases, bands and saddle relaxed again in LDA, in our DFT code, with steps from PET-MAD (96 atoms): 3,327 s on 8 vCPUs (AMD EPYC 9755).", "tighter LDA relaxations of the phases in our DFT code (96 atoms): 229 s on 8 vCPUs (AMD EPYC 9755).", "LDA single points in our DFT code, with a search for lower electronic states (96 atoms): 252 s on 8 vCPUs (AMD EPYC 9755).", "HSE06 single points in our DFT code, with a search for lower electronic states, 2 runs (96 atoms): 82 to 83 s each on one H100.", "r²SCAN+rVV10 single points in our DFT code, with a search for lower electronic states (96 atoms): 231 s on 8 vCPUs (AMD EPYC 9755)."]}